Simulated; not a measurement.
{"material": "amorphous P₀.₈La₀.₂O₂.₃ on monolayer MoS₂", "family": "amorphous insulators on monolayer channels", "design": {"channel": "MoS2", "host": "P", "guest": "La", "share": 0.2, "nitrogen": 0}, "what": "one periodic stack of amorphous P₀.₈La₀.₂O₂.₃ and monolayer MoS₂, with two interfaces", "formula": "La7Mo12H8O87P29S24", "method": "A stack is periodic, with one perfect trigonal prismatic sheet of 12 formula units between the two faces of a film of the insulator. The film was melted and quenched alone by the learned potential PET-MAD, with every mass set to 25 u, and four hydrogens on each face, which extra anions balance (two H₂O in an oxide). Restraints kept it within 21 Å, the anions apart, and each hydrogen on an anion near its face. That potential, with D3's dispersion, laid the sheet on the film and set the stack's height. Then r²SCAN+rVV10 relaxed its atoms for up to about eight steps at Γ, and r²SCAN at one other k-point lined up the sheet and the film's middle by the potentials at their atoms. The insulator's edges are medians over 6 cells of the glass alone, which PET-MAD quenched and r²SCAN relaxed. They are from PBE0 with 1/ε∞ of exact exchange, in one snapshot of PET-MAD's zero-point and 300 K vibrations. The sheet is cut from the 2H crystal, as r²SCAN+rVV10 relaxes that. Its edges are the free sheet's in HSE06, each moved as spin–orbit coupling moves r²SCAN's. The code is our DFT code, but for the crystal, the spin–orbit shifts and the glass's ε∞, which are VASP's.", "check_against_measurements": {"summary": "This method failed its check, against 20 barriers for holes by photoemission on MoS₂ and WS₂ of one or more layers. A change of insulator was 1.31 eV off (root mean square), where 0.5 was allowed and predicting no change gives 1.28. The values were 1.0 eV off, and the worst, one each of TiO₂ and ZnO, 2.5 eV. Three changes of channel on silica were 0.95 eV off, against 0.57. Six conduction edges by internal photoemission were from 0.4 eV too low to 1.4 eV too high. These figures are from before hydrogen was tethered to the anions in the melt. The channel's gap, which the barrier for electrons subtracts, is unchecked, as are the density, the permittivity and the bonds.", "properties": {}}, "caveats": ["The barriers rest on the dipoles of the film's faces, which the potential and the assumed amount of hydrogen set, and the standard errors leave that out. The potential feels no long-range field, and nothing keeps a film unpolarised. So a stack's barriers are for the film's middle, between faces whose own can differ by 2 eV. An insulator that is grown on a sheet may meet it quite differently, and its screening of the sheet's gap isn't included.", "A stack has a gap if r²SCAN gives it over 0.3 eV at its one k-point. The others are averaged in, and the mean is unsound if they are the majority.", "By our own rule, a cell is partly crystallised if its cations' strongest Bragg peak is over half a perfect crystal's. Glassy ones have 0.15 to 0.4 of it, and some lie between.", "The hybrid's gaps of these glasses can miss those of real films by about 2 eV either way. Silica's is 9.9 eV against a measured 8.9 (Afanas'ev and Stesmans, 2000).", "The quick quench leaves defects in some films, such as molecules of water, or silicon with under four anions."], "this_stack": {"electron_barrier_ev": 3.017, "hole_barrier_ev": 3.923, "r2scan_gap_at_one_k_point_ev": 2.124}, "mean_of_all_stacks": {"electron_barrier_ev": 3.267, "hole_barrier_ev": 3.674, "percent_with_a_gap": 68.75}, "partly_crystallised": false, "strongest_bragg_peak_of_the_cations": 0.244, "closest_pair_across_without_hydrogen": {"atoms": "S–O", "angstrom": 3.03}, "hydrogens_on_no_anion": 0, "oxygens_with_two_or_more_hydrogens": 1, "quench_ps": 14.7, "structure_from_learned_potential": {"lattice_angstrom": [[11.0, 0.0, 0.0], [-5.5, 9.526, 0.0], [0.0, 0.0, 27.599]], "sites_fractional": [["Mo", 0.1557, 0.6593, 0.0527], ["S", 0.8221, 0.3251, 0.9964], ["S", 0.8217, 0.3271, 0.1084], ["Mo", 0.3228, 0.9926, 0.0532], ["S", 0.9897, 0.6602, 0.9962], ["S", 0.9889, 0.659, 0.109], ["Mo", 0.1552, 0.1602, 0.0529], ["S", 0.8225, 0.8259, 0.9974], ["S", 0.8223, 0.8256, 0.1096], ["Mo", 0.3219, 0.4932, 0.0526], ["S", 0.9882, 0.1588, 0.9968], ["S", 0.9897, 0.1606, 0.1096], ["Mo", 0.4882, 0.8254, 0.0535], ["S", 0.1554, 0.493, 0.9962], ["S", 0.1563, 0.4937, 0.1092], ["Mo", 0.4886, 0.3269, 0.0527], ["S", 0.1554, 0.9925, 0.9974], ["S", 0.1556, 0.9934, 0.1092], ["Mo", 0.6552, 0.6594, 0.053], ["S", 0.3216, 0.3263, 0.9963], ["S", 0.3213, 0.3271, 0.1088], ["Mo", 0.8225, 0.9928, 0.0536], ["S", 0.4894, 0.6606, 0.9967], ["S", 0.4882, 0.6587, 0.1093], ["Mo", 0.6547, 0.1595, 0.0532], ["S", 0.323, 0.8263, 0.9968], ["S", 0.3212, 0.8254, 0.1095], ["Mo", 0.8224, 0.4935, 0.0521], ["S", 0.4891, 0.1598, 0.9967], ["S", 0.4883, 0.1605, 0.1095], ["Mo", 0.9886, 0.8252, 0.0532], ["S", 0.6551, 0.4937, 0.9961], ["S", 0.6569, 0.494, 0.1086], ["Mo", 0.9896, 0.3264, 0.0529], ["S", 0.6547, 0.9927, 0.9978], ["S", 0.655, 0.993, 0.1098], ["O", 0.0992, 0.808, 0.6839], ["P", 0.726, 0.3945, 0.8435], ["P", 0.006, 0.4308, 0.2572], ["O", 0.6052, 0.4961, 0.6626], ["O", 0.4507, 0.9835, 0.8126], ["O", 0.0081, 0.9395, 0.5646], ["O", 0.768, 0.9485, 0.9033], ["O", 0.2131, 0.0344, 0.7384], ["O", 0.0297, 0.0084, 0.3358], ["O", 0.7194, 0.193, 0.5745], ["P", 0.1303, 0.6979, 0.5], ["O", 0.9528, 0.2101, 0.679], ["P", 0.1352, 0.9334, 0.5597], ["O", 0.2394, 0.7937, 0.4641], ["O", 0.8669, 0.6769, 0.4279], ["P", 0.6933, 0.9741, 0.8598], ["P", 0.1336, 0.2803, 0.4948], ["O", 0.7699, 0.5791, 0.5119], ["O", 0.9562, 0.4743, 0.5733], ["P", 0.9835, 0.1967, 0.8331], ["P", 0.8862, 0.0565, 0.6731], ["P", 0.6402, 0.0839, 0.5387], ["O", 0.0, 0.2197, 0.3747], ["O", 0.4595, 0.1866, 0.4751], ["P", 0.5313, 0.4663, 0.2514], ["O", 0.374, 0.4148, 0.3564], ["O", 0.1133, 0.5955, 0.8544], ["P", 0.5999, 0.1107, 0.2411], ["O", 0.3988, 0.3139, 0.7818], ["P", 0.9697, 0.3232, 0.3507], ["P", 0.2147, 0.9044, 0.7258], ["La", 0.1897, 0.2363, 0.7185], ["O", 0.64, 0.4837, 0.3599], ["O", 0.5433, 0.7521, 0.3568], ["O", 0.6838, 0.752, 0.5874], ["O", 0.1448, 0.7461, 0.3775], ["O", 0.1787, 0.9643, 0.4218], ["O", 0.4529, 0.5428, 0.2578], ["O", 0.4713, 0.0337, 0.5425], ["P", 0.6789, 0.8801, 0.5983], ["O", 0.2311, 0.7255, 0.6232], ["O", 0.7628, 0.4185, 0.4435], ["O", 0.8003, 0.8643, 0.3842], ["P", 0.49, 0.3771, 0.3493], ["O", 0.865, 0.7533, 0.3133], ["P", 0.5079, 0.4582, 0.7969], ["O", 0.4442, 0.1402, 0.8806], ["P", 0.0208, 0.4815, 0.8196], ["P", 0.8847, 0.8887, 0.3335], ["O", 0.6287, 0.0646, 0.8799], ["O", 0.6935, 0.5622, 0.2506], ["O", 0.6395, 0.7205, 0.6954], ["O", 0.218, 0.9483, 0.6084], ["O", 0.6289, 0.9333, 0.5552], ["O", 0.2775, 0.9938, 0.2933], ["O", 0.6792, 0.0127, 0.3794], ["O", 0.2419, 0.2862, 0.6339], ["La", 0.3427, 0.7162, 0.8023], ["La", 0.9003, 0.574, 0.3554], ["O", 0.1676, 0.4435, 0.5926], ["O", 0.0462, 0.2063, 0.7844], ["P", 0.6784, 0.8867, 0.3606], ["La", 0.3226, 0.596, 0.319], ["O", 0.6114, 0.5362, 0.7511], ["P", 0.0737, 0.4641, 0.5545], ["O", 0.1044, 0.7839, 0.5392], ["O", 0.3367, 0.939, 0.6842], ["O", 0.7529, 0.3993, 0.8952], ["O", 0.392, 0.9446, 0.3974], ["La", 0.6295, 0.4984, 0.5784], ["P", 0.55, 0.5504, 0.7012], ["P", 0.2643, 0.3711, 0.5896], ["O", 0.9396, 0.3618, 0.2075], ["O", 0.5658, 0.852, 0.6408], ["O", 0.7045, 0.0564, 0.2334], ["O", 0.4094, 0.4848, 0.5772], ["O", 0.6322, 0.462, 0.8302], ["O", 0.2473, 0.3759, 0.4611], ["O", 0.4451, 0.9986, 0.2238], ["O", 0.6724, 0.097, 0.4858], ["O", 0.9414, 0.5134, 0.2767], ["O", 0.8307, 0.3157, 0.3636], ["O", 0.4382, 0.2351, 0.3737], ["P", 0.8292, 0.5638, 0.4647], ["P", 0.4228, 0.1423, 0.5262], ["O", 0.7399, 0.9771, 0.706], ["O", 0.0433, 0.1374, 0.4747], ["O", 0.1881, 0.0502, 0.8825], ["O", 0.1959, 0.2651, 0.5458], ["O", 0.4593, 0.5522, 0.8175], ["O", 0.0877, 0.4762, 0.3572], ["O", 0.8193, 0.0744, 0.8265], ["La", 0.183, 0.1732, 0.3976], ["O", 0.588, 0.844, 0.8356], ["O", 0.1864, 0.6099, 0.5264], ["O", 0.4886, 0.3477, 0.2912], ["O", 0.4669, 0.2564, 0.5632], ["O", 0.0478, 0.1687, 0.8756], ["O", 0.7679, 0.9224, 0.3087], ["P", 0.2379, 0.8719, 0.408], ["O", 0.643, 0.2407, 0.8196], ["O", 0.1629, 0.5065, 0.2529], ["O", 0.5486, 0.0854, 0.2964], ["P", 0.221, 0.8392, 0.6455], ["O", 0.3965, 0.4977, 0.7052], ["O", 0.214, 0.8096, 0.7641], ["O", 0.6558, 0.2511, 0.2191], ["O", 0.8172, 0.006, 0.6193], ["La", 0.6086, 0.1701, 0.4114], ["O", 0.9912, 0.5889, 0.4785], ["O", 0.4837, 0.8101, 0.7287], ["O", 0.2539, 0.0437, 0.5265], ["O", 0.8667, 0.4696, 0.8112], ["O", 0.9662, 0.329, 0.8442], ["O", 0.9781, 0.9983, 0.6859], ["O", 0.0971, 0.4948, 0.7733], ["O", 0.0411, 0.3493, 0.5142], ["O", 0.9612, 0.2962, 0.2926], ["O", 0.371, 0.8183, 0.2909], ["P", 0.3839, 0.9576, 0.2807], ["P", 0.5246, 0.101, 0.8473], ["P", 0.5996, 0.8384, 0.6959], ["O", 0.4982, 0.3797, 0.2039], ["H", 0.8376, 0.3258, 0.2074], ["H", 0.5492, 0.3269, 0.2034], ["H", 0.7199, 0.0065, 0.2599], ["H", 0.7421, 0.6386, 0.2745], ["H", 0.298, 0.097, 0.8786], ["H", 0.167, 0.0152, 0.9158], ["H", 0.1383, 0.1096, 0.8769], ["H", 0.709, 0.8646, 0.9219]]}, "structure_after_r2scan": {"lattice_angstrom": [[11.0, 0.0, 0.0], [-5.5, 9.526, 0.0], [0.0, 0.0, 27.599]], "sites_fractional": [["Mo", 0.1175, 0.5867, 0.0508], ["S", 0.7845, 0.2526, 0.994], ["S", 0.7846, 0.2543, 0.1074], ["Mo", 0.2849, 0.9199, 0.0513], ["S", 0.9516, 0.587, 0.9938], ["S", 0.9504, 0.5866, 0.1071], ["Mo", 0.1181, 0.0875, 0.0512], ["S", 0.7834, 0.7542, 0.9943], ["S", 0.7845, 0.7529, 0.1074], ["Mo", 0.2842, 0.42, 0.0508], ["S", 0.9518, 0.0876, 0.9951], ["S", 0.9517, 0.0876, 0.108], ["Mo", 0.4502, 0.7526, 0.0516], ["S", 0.1174, 0.4199, 0.9942], ["S", 0.1185, 0.4206, 0.1074], ["Mo", 0.4511, 0.2534, 0.0507], ["S", 0.1188, 0.921, 0.9946], ["S", 0.1171, 0.9194, 0.1074], ["Mo", 0.6174, 0.5865, 0.0508], ["S", 0.2844, 0.2535, 0.9942], ["S", 0.2847, 0.254, 0.1076], ["Mo", 0.7847, 0.9207, 0.0515], ["S", 0.4507, 0.5872, 0.9945], ["S", 0.4508, 0.5856, 0.1077], ["Mo", 0.6179, 0.0874, 0.0513], ["S", 0.285, 0.7535, 0.9945], ["S", 0.2832, 0.7525, 0.1079], ["Mo", 0.7849, 0.4201, 0.0501], ["S", 0.4514, 0.0862, 0.9949], ["S", 0.451, 0.0873, 0.1078], ["Mo", 0.9507, 0.7531, 0.0505], ["S", 0.617, 0.4199, 0.9939], ["S", 0.6194, 0.42, 0.1065], ["Mo", 0.9513, 0.2538, 0.0511], ["S", 0.6159, 0.9195, 0.9956], ["S", 0.6175, 0.9201, 0.108], ["O", 0.1148, 0.8204, 0.6842], ["P", 0.7406, 0.4066, 0.8439], ["P", 0.0121, 0.4652, 0.2556], ["O", 0.6204, 0.513, 0.6617], ["O", 0.4615, 0.9955, 0.8161], ["O", 0.0243, 0.9643, 0.5664], ["O", 0.782, 0.9554, 0.9035], ["O", 0.2258, 0.0478, 0.7382], ["O", 0.0354, 0.0324, 0.3334], ["O", 0.7323, 0.2092, 0.5757], ["P", 0.1404, 0.7178, 0.5006], ["O", 0.9629, 0.2229, 0.681], ["P", 0.1474, 0.9512, 0.5607], ["O", 0.2499, 0.8187, 0.4661], ["O", 0.8828, 0.7081, 0.4304], ["P", 0.7087, 0.9857, 0.8611], ["P", 0.1423, 0.2998, 0.4937], ["O", 0.7806, 0.5932, 0.5123], ["O", 0.966, 0.4933, 0.5732], ["P", 0.9993, 0.2098, 0.8348], ["P", 0.8977, 0.0698, 0.674], ["P", 0.653, 0.1019, 0.5393], ["O", 0.0102, 0.248, 0.3708], ["O", 0.4773, 0.2114, 0.4781], ["P", 0.5341, 0.4951, 0.2528], ["O", 0.3771, 0.4397, 0.3576], ["O", 0.1272, 0.6086, 0.8532], ["P", 0.6042, 0.145, 0.2431], ["O", 0.4123, 0.3258, 0.7823], ["P", 0.9759, 0.3501, 0.3479], ["P", 0.2292, 0.9186, 0.7261], ["La", 0.2029, 0.2504, 0.7191], ["O", 0.6459, 0.5201, 0.3611], ["O", 0.551, 0.7744, 0.3588], ["O", 0.6951, 0.7678, 0.5874], ["O", 0.1561, 0.7711, 0.3792], ["O", 0.1892, 0.9903, 0.4228], ["O", 0.4566, 0.572, 0.2611], ["O", 0.4843, 0.0507, 0.5438], ["P", 0.6903, 0.8959, 0.5986], ["O", 0.2479, 0.7422, 0.6227], ["O", 0.7775, 0.4479, 0.4395], ["O", 0.8104, 0.8903, 0.3838], ["P", 0.4978, 0.4084, 0.3508], ["O", 0.871, 0.7768, 0.3127], ["P", 0.5223, 0.4703, 0.7968], ["O", 0.4623, 0.156, 0.8841], ["P", 0.0344, 0.4935, 0.8187], ["P", 0.8904, 0.9127, 0.3322], ["O", 0.6444, 0.076, 0.8818], ["O", 0.6957, 0.591, 0.2495], ["O", 0.6496, 0.733, 0.6963], ["O", 0.2309, 0.9634, 0.6092], ["O", 0.6415, 0.9504, 0.5556], ["O", 0.287, 0.0238, 0.3009], ["O", 0.6874, 0.036, 0.3801], ["O", 0.244, 0.2981, 0.6336], ["La", 0.3574, 0.7326, 0.8043], ["La", 0.9077, 0.6, 0.3557], ["O", 0.1751, 0.4598, 0.5923], ["O", 0.0632, 0.2175, 0.7864], ["P", 0.6855, 0.9097, 0.3612], ["La", 0.3279, 0.6252, 0.3203], ["O", 0.6247, 0.5457, 0.7505], ["P", 0.0829, 0.4827, 0.5542], ["O", 0.1093, 0.7995, 0.5405], ["O", 0.3515, 0.9544, 0.6845], ["O", 0.7706, 0.4143, 0.8953], ["O", 0.4031, 0.9718, 0.3996], ["La", 0.6358, 0.5124, 0.5774], ["P", 0.5633, 0.5629, 0.7011], ["P", 0.2694, 0.385, 0.5895], ["O", 0.9467, 0.3992, 0.2054], ["O", 0.5769, 0.8656, 0.6413], ["O", 0.7087, 0.0914, 0.2333], ["O", 0.4159, 0.4983, 0.5783], ["O", 0.6464, 0.4737, 0.83], ["O", 0.2575, 0.3971, 0.4609], ["O", 0.4471, 0.0309, 0.2284], ["O", 0.6847, 0.1177, 0.4865], ["O", 0.9433, 0.5427, 0.2763], ["O", 0.8354, 0.3384, 0.3613], ["O", 0.4516, 0.2679, 0.3758], ["P", 0.8426, 0.5885, 0.4643], ["P", 0.4351, 0.1591, 0.5283], ["O", 0.751, 0.9887, 0.7067], ["O", 0.0506, 0.1584, 0.4729], ["O", 0.2051, 0.0665, 0.8857], ["O", 0.203, 0.282, 0.5449], ["O", 0.4754, 0.5661, 0.8168], ["O", 0.0909, 0.5038, 0.3561], ["O", 0.8351, 0.0879, 0.8281], ["La", 0.189, 0.1953, 0.3948], ["O", 0.6032, 0.8584, 0.8353], ["O", 0.1968, 0.6293, 0.5267], ["O", 0.4963, 0.3778, 0.2927], ["O", 0.4726, 0.2678, 0.567], ["O", 0.0629, 0.1847, 0.8781], ["O", 0.7714, 0.9444, 0.3085], ["P", 0.2485, 0.898, 0.4093], ["O", 0.6565, 0.2513, 0.8212], ["O", 0.1691, 0.5445, 0.2524], ["O", 0.5601, 0.1215, 0.2993], ["P", 0.2368, 0.8545, 0.6456], ["O", 0.4093, 0.5074, 0.7048], ["O", 0.2288, 0.8246, 0.7646], ["O", 0.6562, 0.2837, 0.2203], ["O", 0.8281, 0.0211, 0.6201], ["La", 0.6199, 0.1952, 0.4113], ["O", 0.0025, 0.6085, 0.4783], ["O", 0.4945, 0.8239, 0.7291], ["O", 0.2669, 0.0575, 0.5269], ["O", 0.8798, 0.481, 0.8107], ["O", 0.9804, 0.3423, 0.8438], ["O", 0.9893, 0.0109, 0.6862], ["O", 0.1094, 0.5068, 0.7722], ["O", 0.0501, 0.3692, 0.5136], ["O", 0.9691, 0.3282, 0.2897], ["O", 0.3866, 0.8537, 0.2955], ["P", 0.394, 0.9907, 0.2858], ["P", 0.5396, 0.1138, 0.8504], ["P", 0.6103, 0.8512, 0.6963], ["O", 0.4939, 0.4102, 0.205], ["H", 0.845, 0.3632, 0.205], ["H", 0.5456, 0.3586, 0.2019], ["H", 0.7214, 0.0352, 0.2581], ["H", 0.7468, 0.665, 0.2739], ["H", 0.3149, 0.1136, 0.884], ["H", 0.1726, 0.0126, 0.9157], ["H", 0.1551, 0.1258, 0.8814], ["H", 0.7298, 0.8657, 0.9198]]}, "definitions": "The barrier for holes is the channel's valence edge less the insulator's, and that for electrons is the insulator's conduction edge less the channel's. By our own rule, the glass's valence edge passes over one filled level for every 20 anions, which in oxides usually puts it 0.2 to 0.7 eV under the highest, and with nitrogen can put it further. Its conduction edge passes over up to as many empty levels that are spread over fewer than ten atoms.", "run_times": ["r²SCAN and HSE06 on the channel in our DFT code, 2 runs (3 to 12 atoms): 8 to 30 s each on 16 vCPUs (AMD EPYC, Intel Xeon).", "melt, quench and vibrations of the glass with PET-MAD, 6 runs (99 atoms): 812 to 2,364 s each on 4 vCPUs (AMD EPYC, Intel Xeon).", "r²SCAN relaxation of the glass in our DFT code, 6 runs (99 atoms): 220 to 445 s each on 16 vCPUs (AMD EPYC).", "levels of the glass in our DFT code, once with HSE06 and twice with dielectric-dependent PBE0, 6 runs (99 atoms): 234 to 857 s each on 16 vCPUs (AMD EPYC, Intel Xeon).", "melt and quench of the film with PET-MAD, 16 runs (131 atoms): 2,027 to 2,880 s each on 4 vCPUs (AMD EPYC).", "relaxation of the sheet on the film with PET-MAD and D3, 16 runs (167 atoms): 329 to 934 s each on 4 vCPUs (AMD EPYC).", "r²SCAN+rVV10 relaxation of the stack in our DFT code, 16 runs (167 atoms): 73 to 300 s each on 16 vCPUs (AMD EPYC, Intel Xeon)."]}